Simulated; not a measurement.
{"what": "the O 1s and Ga 2p XPS lines at a defect", "defect": "a dangling bond on N, backed by three Ga", "passivant": "O in place of the N", "place": "1.0 Å into the GaN from interface 2, the N face, (000-1), of GaN under SiO₂", "stack": "SiO₂ on the polar faces of GaN", "series": ["XPS lines: one dangling bond's passivants (at H174, a dangling bond on N, backed by three Ga) in a stack of SiO₂ on the polar faces of GaN, by the passivant", "XPS lines: O in place of the N on the dangling bonds in a stack of SiO₂ on the polar faces of GaN"], "model": "The clean cell has 266 atoms and is 11.5 × 11.5 Å in the plane. It repeats 12 Å of GaN and 13 Å of amorphous SiO₂, with no vacuum. In the plane the GaN has r²SCAN's lattice constant (a = 3.184 Å). The film is one small, fully bonded network of about 2.3 g/cm³, which stands in for the glass. Interface 1 has 12 Ga–O bonds to the film. Interface 2 has seven N–Si and four N–Ga bonds to the film, with four Ga atoms in the film beside it. Both faces' bonding was chosen by counting electrons, to fill every bond and to offset the crystal's polarisation. The cell has one threefold Ga atom and three threefold O atoms. The cell is one of 48 networks that were annealed by switching bonds under a model of springs, with six H atoms on chosen sorts of site. The learned potential PET-MAD relaxed the lowest, and r²SCAN chose among eight for a low energy, a clean gap, a small field in the channel and a usual density. The cell was aged until 47 anneals and pushes with PET-MAD proposed nothing that r²SCAN put 0.01 eV lower. r²SCAN then relaxed its atoms and its period. A real interface has many local structures, and this is only one.", "method": "XPS binding energies by ΔSCF in VASP 6.6.1, with plane waves to 420 eV and PAW potentials, in the screened hybrid HSE06, the meta-GGA r²SCAN and the GGA PBEsol, each self-consistent. A binding energy is the total energy with one core electron taken from one atom, less the ground state's, with the atoms held. The valence electrons relax about the hole. The hole is spherical and has no spin, and the other core electrons are frozen, so there are no multiplets, spin–orbit splittings, satellites or widths. The structures were relaxed beforehand in our DFT code's HSE06. The runs have the one k-point (¼, ¼, ¼). The electron leaves the cell, and the hole's periodic images are removed by this study's own solution of Komsa and Pasquarello's model, with the layers' calculated optical permittivities. That leaves a lone hole at its nearest interface, with the thick layer on each side going on for ever, and with any layer of under 8.5 Å between them as it is. No layer has free carriers. The defect has the lowest form that a search found near its site, from starts that were built by rule or proposed by learned potentials. It's named as it was built, and its bonds show what it became. Only a few of the added and near atoms have a hole. Most near ones were picked for a bond to an added atom or for the largest change of their potential in our DFT code, so they aren't typical. Each charge has the spin that a search for lower electronic states found in our DFT code, and keeps it with the hole. Of the charges that stayed at the defect, those given are up to three that HSE06 has lowest as the Fermi level crosses the gap of GaN, with the one at its top, and the neutral one of a bare O vacancy. None under −4 was tried, and those over +4 only for some impurities and added protons. The defect's own images are removed by that model too, with static permittivities, and its cell is lined up with the clean stack at the far atoms. The PAW files are Ga_d, H, N, O and Si_GW. VASP's warning from BRMIX comes once, as a charged cell's run starts from neutral atoms' densities, and is harmless there. Where mixing didn't settle, a run went on by direct minimisation, and any error from FEXCP is that first try's.", "known_errors": "Against measurements, this study's HSE06 values (r²SCAN's at metals) were off on average by 0.32 eV (28.4%) in 55 shifts of atoms at interfaces or defects (with the right sign in 50 of the 51 of 0.3 eV or more), 0.33 eV (12.1%) in 16 shifts between layers (with the right sign in 16 of the 16 of 0.3 eV or more) and 0.42 eV (42% of a typical shift of 1 eV) in 38 lines counted from another element's or from a metal's Fermi level. Our marks are 25% with nine right signs in ten for each of the first two groups, and 0.5 eV for the third. By those, the first misses. Without GeO₂'s values, whose miss led us to change Ge's PAW file, the first group was 0.29 eV (26.6%) off, and the first misses. 49 more measured values have no calculated one. A measured peak's assignment to a bonding is itself often inferred, and some were measured on another shell, as Ga's and Ge's 3d. Of the shifts in the first two groups, O's 12 were 0.50 eV (32.1%) off; Ga's 6 were 0.39 eV (55%) off, too small. As a test of the frozen core, HSE06's shifts between gas molecules were set against all-electron ΔSCF in PySCF: O 1s was, on average over 15 shifts, 0.02 eV (1%) off; Ga 2p was, on average over 2 shifts, 0.08 eV (5%) too large. In r²SCAN, a cell of twice the area moved six shifts in three clean stacks by up to 0.04 eV (4% of a shift of 1 eV), and a 4 × 4 mesh of k-points by up to 0.01. A shift between two layers includes this model's interface dipole. Its error can only be judged from the band offsets, which have the functional's own error too. In our DFT code's HSE06 its barrier for holes from GaN into amorphous SiO₂, at its (0001) face, is 1.16 eV (53%) under the median of 4 laboratories' measurements, which span 1.4 eV. In our DFT code's HSE06 its barrier for holes from GaN into amorphous SiO₂, at its (000-1) face, is 1.60 eV (60%) under the median of 2 laboratories' measurements, which span 1.1 eV. Over this study's defects the size checks average 0.02, 0.03 and 0.07 eV at charges 0, ±1 and ±2 (about 9, 3 and 6% of the initial-state changes), though far-reaching forms have none. At ±3 and ±4, where few have one, the correction for the defect's images averages 0.4 eV (25%). No higher charge has one, so those are the least sure. ", "conventions": "A shift is positive where the binding energy is higher, and counts from a layer's mean line in the clean stack: O 1s from that of the amorphous SiO₂ and Ga 2p from that of the GaN. A mean line is that of the layer's regular inner atoms, with their mean initial state and the mean screening of up to three of them. A shift's initial-state part is that of the core's Kohn–Sham level in the ground state, and its final-state part is the rest, which comes from how the hole is screened. Each binding energy is calculated as a difference from the same line in a gas, and put on an absolute scale by the measured O 1s at 539.9 eV in H₂O (as given in Huang, J. Chem. Theory Comput., 20, 7990, 2024). A shift uses no measured value. The valence edge of GaN is its bulk's, at the layer's middle in the clean stack, in each functional's own bands, and a crystal's includes spin–orbit coupling. Its distance from this cell's last filled level is our DFT code's, with r²SCAN's for PBEsol. A measurement from the Fermi level is higher by that level's height over the edge. An IAO charge is an atom's charge in our DFT code's intrinsic atomic orbitals, in HSE06, without the hole. Atoms keep their numbers in the clean stack. A depth counts from the plane that divides two layers, which an interface's own atoms can lie on either side of. Interface 1 is the Ga face, (0001), of GaN under SiO₂. Interface 2 is the N face, (000-1), of GaN under SiO₂. Added atoms follow the last. A change is an atom's binding energy with the defect, less its own in the clean stack. Places in Å count from the defect's centre, with z across the layers.", "mean_lines_of_the_clean_stack": [{"line": "Ga 2p", "layer": "GaN", "inner_atoms": 45, "of_which_a_hole_counts_in_the_mean": 1, "shift_eV": "the zero", "Ga 2p binding energy from the valence edge of GaN, less that of gaseous GaCl₃ from the vacuum, eV": {"HSE06": -11.11, "r²SCAN": -10.52, "PBEsol": -10.16}, "standard_deviation_of_their_initial_state_shifts_in_PBEsol_eV": 0.11, "slope_of_the_layer's_initial_state_shifts_along_z_in_PBEsol_eV_per_nm": -0.02, "part of the line that is screening by the other layers, in the continuum model, eV": 0.05}, {"line": "O 1s", "layer": "amorphous SiO₂", "inner_atoms": 36, "of_which_a_hole_counts_in_the_mean": 3, "shift_eV": "the zero", "O 1s binding energy from the valence edge of GaN, eV": {"HSE06": 529.62, "r²SCAN": 530.25, "PBEsol": 530.56}, "standard_deviation_of_their_initial_state_shifts_in_PBEsol_eV": 0.16, "slope_of_the_layer's_initial_state_shifts_along_z_in_PBEsol_eV_per_nm": 0.08, "part of the line that is screening by the other layers, in the continuum model, eV": -0.13}], "the_same_atoms_in_the_clean_stack": [{"atom": "Ga29", "place": "1.3 Å into the GaN from interface 2", "bonds_angstrom": {"N3": 1.915, "N15": 1.932, "N44": 1.988, "N13": 2.015}, "iao_charge": 0.88, "Ga 2p shift, eV": {"HSE06": 0.43, "r²SCAN": 0.4, "PBEsol": 0.39}, "parts_of_PBEsol's_shift_eV": {"initial_state": 0.22, "final_state": 0.17}}, {"atom": "O166", "place": "1.3 Å into the amorphous SiO₂ from interface 2", "bonds_angstrom": {"Si208": 1.596, "Ga165": 1.803}, "bond_angles_degrees": [120], "iao_charge": -0.87, "O 1s shift, eV": {"HSE06": -1.13, "r²SCAN": -1.14, "PBEsol": -1.05}, "parts_of_PBEsol's_shift_eV": {"initial_state": -0.15, "final_state": -0.9}}], "with_the_defect": [{"charge": "0", "net_spin_moment_mu_B": 0, "Fermi levels at which our DFT code's HSE06 has it lowest of the charges that stayed at the defect, in eV over the valence edge of GaN where that layer comes nearest, in a gap of 3.21 eV": [0.0, 3.21], "place": "1.0 Å into the GaN from interface 2", "new_bonds_angstrom": {"Ga22–O267": 1.89, "Ga29–O267": 1.89, "Ga30–O267": 1.9}, "atoms_with_a_hole": [{"atom": "O267", "which": "added", "place": "1.0 Å into the GaN from interface 2", "bonds_angstrom": {"Ga22": 1.892, "Ga29": 1.894, "Ga30": 1.897}, "bond_angles_degrees": [113, 119, 119], "iao_charge": -0.74, "O 1s shift, eV": {"HSE06": -0.48, "r²SCAN": -0.52, "PBEsol": -0.49}, "parts_of_PBEsol's_shift_eV": {"initial_state": 1.16, "final_state": -1.65}}, {"atom": "Ga29", "which": "bonded to the added O", "place": "1.3 Å into the GaN from interface 2", "bonds_angstrom": {"O267": 1.894, "N3": 1.908, "N44": 1.985, "N13": 2.004}, "iao_charge": 0.94, "Ga 2p shift, eV": {"HSE06": 0.67, "r²SCAN": 0.63, "PBEsol": 0.6}, "parts_of_PBEsol's_shift_eV": {"initial_state": 0.33, "final_state": 0.27}, "change_eV": {"HSE06": 0.24, "r²SCAN": 0.22, "PBEsol": 0.21}, "parts_of_PBEsol's_change_eV": {"initial_state": 0.11, "final_state": 0.1}}, {"atom": "O166", "which": "3.0 Å from the defect's centre", "place": "1.3 Å into the amorphous SiO₂ from interface 2", "bonds_angstrom": {"Si208": 1.588, "Ga165": 1.794}, "bond_angles_degrees": [121], "iao_charge": -0.86, "O 1s shift, eV": {"HSE06": -1.25, "r²SCAN": -1.26, "PBEsol": -1.18}, "parts_of_PBEsol's_shift_eV": {"initial_state": -0.31, "final_state": -0.87}, "change_eV": {"HSE06": -0.12, "r²SCAN": -0.11, "PBEsol": -0.13}, "parts_of_PBEsol's_change_eV": {"initial_state": -0.16, "final_state": 0.03}}], "near_atoms_angstrom": {"O267": [0.0, 0.0, 0.0], "Ga22": [1.79, 0.54, 0.31], "Ga29": [-0.47, -1.82, 0.26], "Ga30": [-1.26, 1.34, 0.48], "N44": [-0.47, -1.79, 2.24], "Ga60": [0.02, -0.02, 2.92], "N37": [1.79, 0.52, 2.27], "N45": [-1.3, 1.29, 2.4], "O166": [-1.29, 1.44, -2.34], "N14": [-2.98, 0.78, -0.16], "O216": [1.91, 0.98, -2.3], "N6": [3.04, -0.7, -0.57], "N3": [0.87, -3.06, -0.29], "N9": [-0.84, 3.1, -0.1], "N1": [2.2, 2.37, -0.16], "N13": [-2.25, -2.33, -0.5], "O164": [1.41, -1.58, -2.69]}, "PBEsol's initial-state changes of the near atoms' lines, with no hole, eV": {"Ga22 2p": 0.07, "Ga29 2p": 0.11, "Ga30 2p": 0.05, "N44 1s": -0.03, "Ga60 2p": -0.02, "N37 1s": -0.04, "N45 1s": -0.03, "O166 1s": -0.16, "N14 1s": 0.06, "O216 1s": -0.05, "N6 1s": 0.08, "N3 1s": 0.09, "N9 1s": 0.05, "N1 1s": 0.06, "N13 1s": 0.1, "O164 1s": -0.06}}], "agreement_of_the_functionals_on_the_changes": {"margin": 0.1, "all methods": {"on_each_atom's_sign": {"agree": 2, "disagree": 0}, "on_each_pair's_order": {"agree": 1, "disagree": 0}}, "r²SCAN against HSE06": {"on_each_atom's_sign": {"agree": 2, "disagree": 0}, "on_each_pair's_order": {"agree": 1, "disagree": 0}, "mean_difference": -0.005, "mean_absolute_difference_as_percent_of_the_mean_size": 8.3, "mean_absolute_difference_in_changes_between_atoms_as_percent_of_their_mean_size": 8.3}, "PBEsol against HSE06": {"on_each_atom's_sign": {"agree": 2, "disagree": 0}, "on_each_pair's_order": {"agree": 1, "disagree": 0}, "mean_difference": -0.02, "mean_absolute_difference_as_percent_of_the_mean_size": 11.1, "mean_absolute_difference_in_changes_between_atoms_as_percent_of_their_mean_size": 5.6}}, "median minutes for one hole on 32 CPUs, with each functional starting from the last one's orbitals": {"PBEsol": 6.5, "r²SCAN": 6.4, "HSE06": 54.0}, "run_times": ["single points of the ground state in VASP, in PBEsol, then r²SCAN, then HSE06, 2 runs (265 to 266 atoms): 4,218 to 4,409 s each on 32 vCPUs (AMD EPYC, Intel Xeon).", "single points with a core hole in VASP, in PBEsol, then r²SCAN, then HSE06, 9 runs (265 to 266 atoms): 2,601 to 5,693 s each on 32 vCPUs (AMD EPYC, Intel Xeon)."]}